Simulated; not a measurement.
{"material": "R32 Ni₃S₂(10-11) on P2₁/m HfTe₃(001)", "family": "joints between two conductors", "design": {"substrate": "HfTe3", "film": "Ni3S2", "fit": 1}, "method": "One abrupt interface between two stoichiometric slabs in vacuum, at 0 K, with the film strained to the substrate. Indices are on the axes of each space group's standard setting. Each crystal was relaxed beforehand in r²SCAN+rVV10 in VASP. The learned potential PET-MAD ranked its faces and endings, and with D3 chose the arrangement, and but for magnetic metals and some other magnets set the film's thinning and inner displacements and each slab's far face, which DFT holds as they are. r²SCAN+rVV10 in our DFT code (PAW, 480 eV, dipole correction) relaxed up to 6 Å on each side of the interface, and the same atoms of each slab alone, for up to three pairs of endings. The values are those of the pair with the highest work of separation less the cost of its two cuts, which is the potential's less what the bare slabs gain in DFT.", "check_against_measurements": {"summary": "The works were compared with published values for 30 pairs. The 6 pairs of solid elements, whose values rest on estimated surface energies, were 0.27 J/m² off (root mean square), but the 24 of a metal on a carbide, nitride or boride, mostly measured as liquid drops and then raised by 28% (the median by which the solid metals' calculated surface energies exceed their liquids' measured surface tensions), were 1.3 J/m² too high on average, and their differences hardly beat predicting none (1.15 against 1.26 J/m²). The work functions of 41 faces, nearly all of elements, were 0.31 eV off, and 0.11 eV too low on average. Works between other compounds, and the distance, are unchecked. About a fifth of the library was added after this comparison: most of its magnets, ordered alloys and semimetals, every crystal of over 24 atoms, and those with Pr, Nd or a noble gas.", "properties": {"work of separation": {"bar": "missed, with an error in a change of 1.18 J/m², against a bar of 0.45 and 1.44 for predicting no change", "least_change_taken_as_resolved": "1.45 J/m²"}, "contact potential": {"bar": "missed, with an error in a change of 0.41 eV, against a bar of 0.30 and 0.82 for predicting no change", "least_change_taken_as_resolved": "0.45 eV"}}}, "warnings": ["Nothing tests how far the two crystals would react in time, or whether this interface could be grown. Other faces, endings or oxygen contents can give very different values."], "substrate": {"formula": "HfTe3", "space_group": "P2_1/m", "lattice_lengths_A": [5.902, 3.93, 10.174], "face": "(001)", "cells_in_the_ending": 1, "outer_planes_before_relaxing": "Te₂, Hf at 1.7 Å, Te at 2.8 Å", "on_the_relaxed_bare_face": "each element's outermost atom lies at a depth of 0.0 Å for Te and 1.7 Å for Hf", "bare_work_function_eV": 4.92}, "film": {"formula": "Ni3S2", "space_group": "R32", "lattice_lengths_A": [5.659, 5.659, 7.032], "face": "(10-11)", "cells_in_the_ending": 1, "outer_planes_before_relaxing": "NiS, Ni at 1.0 Å, NiS at 2.0 Å", "on_the_relaxed_bare_face": "each element's outermost atom lies at a depth of 0.0 Å for S and 0.1 Å for Ni", "note": "The lattice lengths are the unstrained crystal's, and the bare levels the strained film's.", "bare_work_function_eV": 4.72}, "fit": "3 cells of Ni₃S₂(10-11) on 2 of HfTe₃(001), with [1-10-1] along [010], in 46.4 Å² and 77 atoms; the film is strained by −1.7% and −2.7% in the plane and +2.4% along its normal", "values": {"work_of_separation_J_per_m2": 0.7, "shortest_distance_across_A": 2.63, "contact_potential_eV": -0.2}, "standard_errors": {}, "definitions": {"work_of_separation_J_per_m2": "The energy to part the interface into two relaxed slabs, with the film still strained.", "shortest_distance_across_A": "The shortest distance between an atom of the substrate and one of the film.", "contact_potential_eV": "The film's work function less the substrate's, on the bare faces that join."}, "search": ["the learned potential PET-MAD, with D3's dispersion, relaxed 32 placings, and has a work of separation of 0.83 J/m² for this one", "HfTe₃ ends, before relaxing and in one cell of its face, in Te₂, Hf at 1.7 Å, Te at 2.8 Å", "Ni₃S₂ ends, before relaxing and in one cell of its face, in NiS, Ni at 1.0 Å, NiS at 2.0 Å", "Ni₃S₂ is chiral, and the search may have laid it in either hand"], "other_endings": [], "bonding": "shortest distance across 2.63 Å (Ni–Te, the film's atom first); contacts within 1.17 times their covalent radii and 0.7 Å of both atoms' shortest: Ni–Te 6.5 per nm² at 2.63–2.86 Å", "structure": {"cell_A": [[3.93, 0.0, 0.0], [0.0, 11.803, 0.0], [0.0, 0.0, 43.2]], "symbols": "Te Te Hf Te Te Hf Te Te Te Te Hf Te Te Hf Te Te Te Te Hf Te Te Hf Te Te Te Te Hf Te Te Hf Te Te Ni S Ni S Ni Ni S Ni S Ni Ni S Ni S Ni Ni S Ni S Ni Ni S Ni S Ni Ni S Ni S Ni Ni S Ni S Ni Ni S Ni S Ni Ni S Ni S Ni", "substrate_atoms": 32, "positions_from_the_learned_potential_A": [[0.99, 0.89, 6.74], [0.98, 3.73, 6.77], [2.95, 2.3, 8.42], [2.95, 5.26, 9.58], [0.98, 2.3, 10.61], [0.98, 5.26, 11.76], [2.95, 3.84, 13.4], [2.95, 0.75, 13.46], [0.98, 2.32, 16.8], [0.98, 5.14, 16.85], [2.95, 3.72, 18.5], [2.92, 0.76, 19.73], [0.98, 3.69, 20.65], [0.95, 0.77, 21.92], [3.06, 5.17, 23.19], [2.9, 2.26, 23.56], [0.99, 6.8, 6.74], [0.98, 9.63, 6.77], [2.95, 8.21, 8.42], [2.95, 11.16, 9.58], [0.98, 8.2, 10.61], [0.98, 11.16, 11.76], [2.95, 9.74, 13.4], [2.95, 6.65, 13.46], [0.98, 8.23, 16.8], [0.98, 11.04, 16.85], [2.95, 9.62, 18.5], [2.98, 6.69, 19.59], [0.96, 9.62, 20.72], [1.04, 6.69, 21.74], [2.88, 11.1, 23.64], [2.95, 7.99, 23.58], [1.29, 7.83, 36.32], [3.26, 6.97, 36.46], [3.31, 5.02, 35.42], [1.34, 4.99, 34.36], [2.36, 6.95, 34.31], [1.31, 7.99, 32.33], [3.28, 7.0, 32.31], [3.29, 5.06, 31.28], [1.29, 5.05, 30.24], [2.28, 7.01, 30.22], [1.24, 8.03, 28.23], [3.2, 7.04, 28.18], [3.27, 5.13, 27.08], [1.3, 5.09, 26.1], [2.21, 7.14, 26.06], [1.29, 3.9, 36.32], [3.26, 3.04, 36.46], [3.31, 1.08, 35.42], [1.34, 1.06, 34.36], [2.36, 3.01, 34.31], [1.31, 4.05, 32.33], [3.28, 3.06, 32.31], [3.29, 1.13, 31.28], [1.3, 1.13, 30.28], [2.28, 3.09, 30.22], [1.28, 4.14, 28.18], [3.24, 3.17, 28.19], [3.22, 1.19, 27.25], [1.23, 1.16, 26.3], [2.22, 3.08, 26.08], [1.29, 11.77, 36.32], [3.26, 10.91, 36.46], [3.31, 8.95, 35.42], [1.34, 8.93, 34.36], [2.36, 10.88, 34.31], [1.31, 0.12, 32.33], [3.28, 10.93, 32.31], [3.29, 9.0, 31.28], [1.29, 8.97, 30.26], [2.27, 10.94, 30.25], [1.25, 0.17, 28.28], [3.21, 10.99, 28.25], [3.22, 9.07, 27.21], [1.23, 9.08, 26.26], [2.2, 11.03, 26.14]], "relaxed_positions_A": [[0.99, 0.89, 6.74], [0.98, 3.73, 6.77], [2.95, 2.3, 8.42], [2.95, 5.26, 9.58], [0.98, 2.3, 10.61], [0.98, 5.26, 11.76], [2.95, 3.84, 13.4], [2.95, 0.75, 13.46], [0.98, 2.32, 16.8], [0.98, 5.14, 16.85], [2.95, 3.72, 18.5], [2.95, 0.75, 19.7], [0.99, 3.68, 20.64], [0.98, 0.74, 21.88], [3.04, 5.19, 23.18], [2.96, 2.21, 23.54], [0.99, 6.8, 6.74], [0.98, 9.63, 6.77], [2.95, 8.21, 8.42], [2.95, 11.16, 9.58], [0.98, 8.2, 10.61], [0.98, 11.16, 11.76], [2.95, 9.74, 13.4], [2.95, 6.65, 13.46], [0.98, 8.23, 16.8], [0.98, 11.04, 16.85], [2.95, 9.62, 18.5], [2.98, 6.69, 19.59], [0.98, 9.63, 20.7], [1.03, 6.7, 21.72], [2.9, 11.12, 23.64], [2.95, 7.99, 23.58], [1.27, 7.86, 36.34], [3.23, 7.0, 36.48], [3.28, 5.05, 35.44], [1.31, 5.02, 34.38], [2.33, 6.98, 34.34], [1.28, 8.01, 32.36], [3.25, 7.02, 32.33], [3.26, 5.09, 31.31], [1.27, 5.08, 30.28], [2.26, 7.03, 30.25], [1.23, 8.06, 28.27], [3.2, 7.05, 28.19], [3.26, 5.14, 27.12], [1.3, 5.1, 26.11], [2.19, 7.14, 26.11], [1.27, 3.92, 36.34], [3.23, 3.07, 36.48], [3.28, 1.11, 35.44], [1.31, 1.09, 34.38], [2.33, 3.04, 34.34], [1.28, 4.08, 32.36], [3.25, 3.09, 32.33], [3.26, 1.16, 31.31], [1.27, 1.15, 30.3], [2.26, 3.12, 30.24], [1.26, 4.16, 28.23], [3.22, 3.18, 28.21], [3.21, 1.19, 27.28], [1.22, 1.16, 26.3], [2.18, 3.09, 26.15], [1.27, 11.79, 36.34], [3.23, 10.93, 36.48], [3.28, 8.98, 35.44], [1.31, 8.95, 34.38], [2.33, 10.91, 34.34], [1.28, 0.15, 32.36], [3.25, 10.96, 32.33], [3.26, 9.03, 31.31], [1.27, 9.0, 30.29], [2.25, 10.97, 30.28], [1.23, 0.19, 28.31], [3.2, 11.0, 28.27], [3.21, 9.08, 27.24], [1.22, 9.08, 26.27], [2.17, 11.03, 26.17]], "largest_force_eV_per_A": 0.048}, "run_times": ["structure search with the learned potential PET-MAD and D3 (77 atoms): 96 s on 16 vCPUs (AMD EPYC).", "r²SCAN+rVV10 relaxation of a slab in our DFT code, 3 runs (32 to 77 atoms): 34 to 223 s each on 16 vCPUs (AMD EPYC, Intel Xeon).", "r²SCAN+rVV10 single point of a slab in our DFT code, 3 runs (32 to 77 atoms): 40 to 288 s each on 16 vCPUs (AMD EPYC)."]}